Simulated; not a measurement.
{"title": "Bi dissolved in Al", "series": ["Bi in elemental metals, on the host's site", "Guests in Al, on the host's site"], "method": "Plane-wave PAW DFT in our DFT code, in a neutral periodic cell of the ideal crystal, of fixed size, at 0 K, with no zero-point energy or spin–orbit coupling. The learned potential PET-MAD-S 1.6 proposed starting structures, and gives none of the values. r²SCAN relaxed them with quicker settings: a 2×2×2 k-mesh, a smearing of 0.2 eV, coarser grids, larger cores for a host's late metals, and plane waves that fade out around 390 eV. r²SCAN's energies are single points at those structures, on a 9×9×9 mesh (interpolated from a coarser one) with that cutoff at 390 eV and a search for lower electronic and magnetic states, and are extrapolated from a smearing of 0.1 eV to none. PBEsol, RPBE and optB86b-vdW gave single points on the coarse mesh, with spin only where r²SCAN has moments and with those structures stretched to each one's own lattice, and take r²SCAN's correction for the mesh.", "definitions": "A solution energy is that of putting one guest atom in the crystal, and is positive where that costs energy. The guest comes from rhombohedral Bi. A removed host atom joins the host. A relaxation volume is by how much the defect would swell a free crystal, from the cell's pressure. The strain energy is roughly what that swelling would take off the solution energy, and hasn't been taken off. A route's highest saddle includes the making of any vacancy, and so is its activation energy in equilibrium, along its easiest direction. Routes and sites that aren't listed aren't compared, and may be lower.", "known_errors": "These solution energies haven't been checked against measurements. In metals, solutes' activation energies by vacancies were on average 6% off the measured ones, and their differences 74%. That misses our mark for the differences. In tests, a final mesh 1.6 times as dense moved 9 solution energies by 0.03 eV on average (0.9% of their size, and 0.06 eV at most). Cells of twice the size moved 15 solution energies by 0.05 eV on average (1.4% of their size, and 0.19 eV at most). VASP in our DFT code's place moved 9 solution energies by 0.01 eV on average (0.3% of their size, and 0.03 eV at most).", "host": {"name": "Al", "structure": "face-centred cubic", "space_group": "Fm-3m (225)", "r²SCAN lattice constants, Å": [3.995, 3.995, 3.995], "r²SCAN bulk modulus, GPa": 91, "supercell": "108 sites, at least 11.98 Å from their images"}, "sites": {"on the Al site": {"solution energy, eV": {"r²SCAN": 2.17, "PBEsol": 1.65, "RPBE": 1.83, "optB86b-vdW": 1.76}, "agreement": "r²SCAN, PBEsol, RPBE and optB86b-vdW put it from 1.65 to 2.17 eV, a spread of 24% of r²SCAN's value.", "in r²SCAN": {"guest's nearest atoms' distances, Å": {"Al": [2.96, 2.96, 2.96, 2.96, 2.96, 2.96, 2.96, 2.96, 2.96, 2.96, 2.96, 2.96]}, "guest's moment, μB": 0.0, "relaxation volume, Å³": 19.5, "those distances in the perfect crystal, Å": {"Al": [2.82, 2.82, 2.82, 2.82, 2.82, 2.82, 2.82, 2.82, 2.82, 2.82, 2.82, 2.82]}, "guest's distance from the site, Å": 0.0, "largest move of a host atom, Å": 0.14, "strain energy of the fixed cell, eV": 0.06, "atoms around the guest (x y z from it, Å)": "Al 0.00 -2.09 2.09; Al -2.09 -2.09 0.00; Al 2.09 -2.09 0.00; Al 0.00 -2.09 -2.10; Al -2.09 0.00 2.09; Al 2.09 0.00 2.09; Al 0.00 2.10 2.09; Al 2.09 0.00 -2.10; Al -2.09 0.00 -2.09; Al 2.09 2.10 0.00; Al -2.09 2.10 0.00; Al 0.00 2.09 -2.09"}}}, "compared": {"each route's highest saddle over the guest on its lowest site, eV": {"by vacancies": {"r²SCAN": 1.03, "PBEsol": 0.91, "RPBE": 0.74, "optB86b-vdW": 0.66}}}, "run_times": ["r²SCAN relaxation of the perfect supercell, in our DFT code (108 atoms): 19 s on 16 vCPUs (AMD EPYC).", "r²SCAN single points at the full cutoff, on the fine mesh with a search for lower electronic states, and on the coarse mesh, in our DFT code, 2 runs (108 atoms): 17 to 20 s each on one H100.", "single points in PBEsol, RPBE, optB86b-vdW, in our DFT code, 2 runs (108 atoms): 7 to 14 s each on one H100.", "relaxations of a reference crystal or molecule in each functional, in our DFT code, 4 runs (1 to 6 atoms): 5 to 50 s each on 8 vCPUs (AMD EPYC, Intel Xeon, Intel Xeon 6975P-C).", "a search for single sites' forms with the learned potential PET-MAD-S 1.6, which only proposes structures (108 atoms): 79 s on 4 vCPUs (AMD EPYC).", "r²SCAN relaxations of one site, in our DFT code (108 atoms): 32 s on 8 vCPUs (AMD EPYC 9755)."]}